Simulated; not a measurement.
{"formula": "Hf4RuRh3", "space_group": "I4/mmm", "property": "Bader charges", "method": {"name": "r²SCAN, with Bader's analysis of the density", "program": "our DFT code", "known_error": "In our tests on over 100 crystals, our DFT code's and VASP's mean charges of an element differed by 0.01 e in the median, and by about 0.3 e at most, in perchlorates, where our DFT code's match a calculation with all the electrons."}, "notes": ["A Bader charge is not an oxidation state: in a salt it's usually smaller, and in an alloy it also counts how the atoms share the space.", "Our own script averages the atoms' charges, and gives any maximum of the density on a bond between two like atoms of a non-metal or metalloid to those atoms.", "Electrons between the atoms, as in an electride, count as an atom's unless the density has a maximum there.", "The values leave out spin–orbit coupling."], "values": {"mean_charges_e": {"Hf": 1.6, "Ru": -1.58, "Rh": -1.61}, "mean_basin_volumes_Å3": {"Hf": 13.2, "Ru": 21.2, "Rh": 21.0}}, "structure": {"cell": {"a": 4.527, "c": 13.37}, "sites": [["Hf", "8g", 0, 0.5, 0.1247], ["Ru", "2a", 0, 0, 0], ["Rh", "2b", 0, 0, 0.5], ["Rh", "4e", 0, 0, 0.2447]], "relaxed_in": "r²SCAN", "starting_structure": "a calculated one from the Alexandria database"}, "ground_state": {"method": "r²SCAN", "program": "our DFT code", "energy_above_hull_meV_per_atom": 60, "magnetic_order": "none"}, "run_times": {"this_property": ["Our DFT code, r²SCAN single point with Bader charges (8 atoms, 800 k-points): 39 s on 4 vCPUs (Intel Xeon)."]}}